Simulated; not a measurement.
{"formula": "MoSb2O6", "space_group": "P-1", "property": "Seebeck coefficient against doping and temperature", "of": {"carriers": "holes"}, "method": {"name": "Boltzmann equation at a constant relaxation time, on HSE06's bands with spin–orbit coupling, as our own script fitted them to its levels and r²SCAN's", "program": "The DFT code and BoltzTraP2 26.3.1", "known_error": "In our only tests with gaps over 1 eV in r²SCAN, on three oxides and TiCoSb, whose gaps reach 2.2 eV, it fell short of all 14 measured coefficients, typically by a third. Our checks add no k-points between the lines that a note describes, so a value can occasionally be off by several times what they show, above all where many bands cross near an edge, as in a supercell."}, "notes": ["Each mass is that of one parabolic band with as many holes and the same conductivity or Seebeck coefficient.", "The values without an axis are for grains of all orientations side by side. In so low a symmetry the axes are the conductivity's principal ones, which are found anew at each doping and temperature.", "While one sign of carrier conducts, the coefficient depends on how the relaxation time changes with energy, and not on its length. The second set of values has scattering in proportion to the density of states, which in doped crystals missed measurements by more, nearly always falling short, and sometimes had the wrong sign.", "The highest power factor is sought among the dopings of 10¹⁷ to 10²¹ per cm³ that give the coefficient the carriers' own sign, and leave the Fermi level within 0.5 eV of the gap.", "Doping only moves the Fermi level in the static crystal's bands, which is crude at 10²¹ per cm³. Phonon drag and polarons are left out, and whether the crystal can be so doped or so heated isn't calculated.", "The remaining notes are on the crystal's structure and ground state.", "The gap in r²SCAN is typically 20 to 30% too narrow, by our tests."], "structure": {"cell": {"a": 7.534, "b": 7.561, "c": 10.18, "alpha": 70.37, "beta": 70.96, "gamma": 83.29}, "sites": [["Mo", "2i", 0.2229, 0.2765, 0.0152], ["Mo", "2i", 0.2725, 0.7799, -0.001], ["Sb", "2i", 0.0614, 0.1256, 0.6752], ["Sb", "2i", 0.1314, 0.5622, 0.6706], ["Sb", "2i", 0.3806, 0.9202, 0.3349], ["Sb", "2i", 0.4228, 0.3717, 0.3332], ["O", "2i", 0.0219, 0.7345, 0.9405], ["O", "2i", 0.0841, 0.728, 0.1856], ["O", "2i", 0.1278, 0.798, 0.4325], ["O", "2i", 0.1953, 0.3739, 0.5638], ["O", "2i", 0.2363, 0.0232, 0.9413], ["O", "2i", 0.2437, 0.0831, 0.183], ["O", "2i", 0.2568, 0.4689, 0.0643], ["O", "2i", 0.2724, 0.4, 0.8133], ["O", "2i", 0.3088, 0.1146, 0.4353], ["O", "2i", 0.3859, 0.6879, 0.5611], ["O", "2i", 0.3983, 0.7556, 0.8162], ["O", "2i", 0.469, 0.7628, 0.0596]], "relaxed_in": "r²SCAN", "starting_structure": "a measured one from the Crystallography Open Database"}, "values": {"net_doping_per_cm3": [1e+18, 1e+19, 1e+20, 1e+21], "seebeck_coefficient_microvolt_per_K": {"300 K": [623, 425, 231, 65], "600 K": [697, 498, 301, 113], "900 K": [736, 538, 340, 146]}, "seebeck_coefficient_with_scattering_by_density_of_states_microvolt_per_K": {"300 K": [581, 383, 191, 31], "600 K": [654, 456, 258, 69], "900 K": [696, 497, 299, 105]}, "seebeck_coefficient_by_axis_microvolt_per_K": {"best conducting": {"300 K": [622, 424, 230, 64], "600 K": [694, 496, 298, 109], "900 K": [732, 534, 336, 141]}, "second": {"300 K": [613, 415, 221, 62], "600 K": [694, 495, 299, 121], "900 K": [746, 547, 350, 166]}, "third": {"300 K": [653, 455, 258, 80], "600 K": [723, 525, 327, 131], "900 K": [759, 561, 362, 164]}}, "conductivity_over_relaxation_time_1e18_per_ohm_m_s": {"300 K": [0.019, 0.19, 1.8, 14], "600 K": [0.014, 0.14, 1.4, 11], "900 K": [0.011, 0.11, 1.1, 8.7]}, "conductivity_over_relaxation_time_by_axis_1e18_per_ohm_m_s": {"best conducting": {"300 K": [0.045, 0.45, 4.4, 34], "600 K": [0.034, 0.34, 3.3, 26], "900 K": [0.025, 0.25, 2.5, 20]}, "second": {"300 K": [0.0067, 0.067, 0.64, 4.7], "600 K": [0.0049, 0.048, 0.47, 3.7], "900 K": [0.0037, 0.037, 0.36, 3.1]}, "third": {"300 K": [0.0041, 0.041, 0.42, 4.0], "600 K": [0.004, 0.04, 0.39, 3.5], "900 K": [0.0033, 0.033, 0.33, 2.9]}}, "fermi_level_below_the_valence_band_top_eV": {"300 K": [-0.13, -0.07, 0.0, 0.11], "600 K": [-0.31, -0.19, -0.07, 0.08], "900 K": [-0.52, -0.34, -0.16, 0.04]}, "conductivity_mass_in_electron_masses": {"300 K": [1.5, 1.5, 1.6, 2.0], "600 K": [2.0, 2.0, 2.0, 2.5], "900 K": [2.6, 2.6, 2.7, 3.2]}, "seebeck_mass_in_electron_masses": {"300 K": [2.7, 2.7, 2.7, 2.2], "600 K": [2.4, 2.4, 2.4, 2.1], "900 K": [2.2, 2.2, 2.2, 2.0]}, "highest_power_factor_over_relaxation_time_1e10_W_per_m_K2_s": {"300 K": 11, "600 K": 18, "900 K": 20}, "doping_at_that_power_factor_per_cm3": {"300 K": 2e+20, "600 K": 4e+20, "900 K": 6e+20}, "seebeck_coefficient_at_that_power_factor_microvolt_per_K": {"300 K": 162, "600 K": 182, "900 K": 190}, "gap_of_these_bands_eV": 2.4}, "ground_state": {"method": "r²SCAN", "program": "dft", "energy_above_hull_meV_per_atom": 0, "magnetic_order": "none"}, "notes_on_the_results": {"notes": ["The bands are r²SCAN's, corrected by a fit to HSE06's own levels at 37 k-points. Near the edges the fit misses a point that is left out of it by about 2 meV, on average.", "The bands have a gap of 2.40 eV, against a gap of 1.75 eV in r²SCAN with spin–orbit coupling.", "Within 0.3 eV of their top, the valence bands have maxima at Γ (one valley), at Γ (one valley, 0.14 eV lower), at Γ (one valley, 0.23 eV lower) and at the zone-boundary point k = (0, 0, 0.5) (one valley, 0.28 eV lower). Here k is in the reciprocal axes of the conventional cell. Valleys with a barrier of under 15 meV between them count as one. Where two bands cross, the interpolation can make the crossing look like a valley.", "The sums count the calculated bands' states within 1.2 eV of the band edges, with BoltzTraP2's limit on the Fermi function's argument (fd._FD_XMAX) set to 60. For the second set, our script finds the mean squared velocity at each energy in bins of 0.005 meV, on up to eight randomly shifted k-meshes.", "BoltzTraP2 interpolated the bands from 825 k-points that symmetry leaves distinct, and misses further points near the edges by about 1 meV. The crystal's lattice planes lie up to 9.1 Å apart, so each k-point near a band edge was put on a line of 12 across the zone, at right angles to those planes. As a check, the sums were repeated with lines of half as many, and with a Fourier series that is smoother from one line to the next, each time with other random shifts. That changes the given tables of Seebeck coefficients and conductivities by 2% or less, with a coefficient's size taken as at least 86 μV/K and at most 500."]}, "run_times": {"this_property": ["r²SCAN+SOC single point with band energies, 9 runs (36 atoms, 18 k-points): from 36 s (bands at 21 k-points) to 2.0 min (bands at 43 k-points) on 16 vCPUs, summing to 13 min.", "Gaussian-process model of a hybrid's correction to the bands, 3 runs: 1 to 2 s each on 4 vCPUs (AMD EPYC), summing to 5 s.", "HSE06+SOC single point with band energies, 5 runs (36 atoms, 12 k-points, bands at 6 k-points, light settings): 3.3 to 4.4 min each on 32 vCPUs (Intel Xeon), summing to 20 min.", "r²SCAN+SOC single point with band energies, 12 runs (36 atoms, 18 k-points): from 80 s to 7.8 min (both of those: bands at 47 k-points) on 16 vCPUs (Intel Xeon), summing to 35 min.", "BoltzTraP2, band interpolation and Boltzmann transport, 3 runs (36 atoms, 15 bands): from 16 s (519 irreducible k-points) to 19 s (825 irreducible k-points) on 4 vCPUs (AMD EPYC), summing to 51 s.", "BoltzTraP2, band interpolation and search for valleys (36 atoms, 15 bands, 272 irreducible k-points): 4 s on 4 vCPUs (AMD EPYC).", "Together these used 24 vCPU-hours."]}}